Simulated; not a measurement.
{"film": "amorphous In–Zn oxide (In:Zn = 1:5)", "defect": "an oxygen vacancy", "method": "Plane-wave PAW DFT in VASP 6.6.1, with the potentials In_d, Ga_d_GW, Zn, O and H, at 450 eV, in a periodic amorphous cell of about 72 metal atoms, made self-consistent at the one k-point (¼, ¼, ¼). Each run begins with a rough one in PBEsol, which in a charged cell gives a BRMIX warning, as it starts from neutral atoms. Every run is a single point at a structure that r²SCAN relaxed in our DFT code, in a cell that a learned potential had quenched. A defect's structure is a minimum from a search about one site. It needn't be the lowest there, nor its charge the stable one. The cell has one defect for about 100 O, and a uniform background cancels any charge. Its O are matched to the perfect film's by the least movement, which also names any vacant site, and a distance from the defect is from the nearest of that site and its H. r²SCAN and LAK are meta-GGAs, and HSE06 is a screened hybrid. A quadrupole coupling, as NMR sees it, is C_Q = eQV_zz/h, where V_zz is the largest principal value in size of the electric field gradient at the nucleus, with the atoms at rest and no spin. η is that tensor's asymmetry, from 0 to 1, and near 1 the sign of C_Q means little. Q is 2.85783 for ²H, −25.58 for ¹⁷O, 772 for ¹¹⁵In, 107 for ⁷¹Ga and 122 for ⁶⁷Zn, in mb (Pyykkö, Mol. Phys. 116, 1328, 2018), the last good to 8%. The cores are frozen, so their polarisation is left out. The atoms described are any H, any hydroxyl's O, the nearest metal to any H on metal and, where electrons are trapped, the nearby metal or pair of metals whose spheres gain most s electrons in r²SCAN. Beside an H, those must also match the metals that hold the electrons in our DFT code. If that leaves no O or no metal, the most changed one is added, which is that within 4 Å whose 1s level the defect moves most, up or down. In, Ga and Zn count as bonded to O within 2.65, 2.35 and 2.5 Å, and to H within 2.45, 2.2 and 2.25, and H to O within 1.3.", "film's_making": "The film is modelled by 6 cubic, periodic and stoichiometric cells of 150 atoms, with no surface and no hydrogen of their own. A learned potential cooled each from a melt, at 30 K/ps from 1,900 to 700 K, at no pressure. Most compositions were cooled more slowly, but those like this one then tend to crystallise. 2 more of this film's cells were dropped for beginning to crystallise. r²SCAN relaxed the cells to zero pressure, though a cube keeps a shear stress of about 1 GPa, and aged them: it put a vacancy (neutral, and +2) or a proton at each O, or a hydride beside each metal atom, relaxed, undid that and relaxed again, and kept any form that was over 0.04 eV lower with no O–O or metal–metal bond. A wider search can still find lower ones. A sputtered or ALD film isn't made so, and its structure may differ.", "known_errors": "Against PySCF's r²SCAN with all electrons in 11 small molecules, the gradients at In, Ga and Zn were on average 10 to 12% too small with the usual potentials, and 2 to 4% with semicore ones, which free the next s and p shells. With either they were about 4% too small at O, and 3% too large at H. In four cells of amorphous InGaZnO₄, semicore potentials raised In's by 10%, Ga's by 9% and Zn's by 4%. No value here is corrected for that. In five defects' cells with the usual potentials, a cutoff of 600 eV or four k-points moved an element's in r²SCAN by under 1% on average. No larger cell was tried, and no second code has repeated a film.", "lab_check": "Against seven measured couplings of Zn, Ga and O in crystalline oxides and hydroxides, r²SCAN's median miss was 20%, which misses our bar of 15%, LAK's 20% and HSE06's 18%. r²SCAN's were 20 to 26% too small at three Ga, 43% at the one Zn, and up to 17% too large at three O. With semicore potentials, which we tried afterwards, its median miss was 18%. We found none at In or H, or in a film.", "series": "Quadrupole couplings: oxygen vacancies in amorphous In–Zn oxide (In:Zn = 1:5)", "cell": {"name": "cell 3, site 78", "atoms_with_no_defect": "In12 Zn60 O78", "side_Å": 12.24, "film's_density_g/cm³": 5.92}, "charge": "0", "metals_about_the_vacant_site_in_the_perfect_film": "InZn3", "atoms_within_4_Å_of_the_defect_or_described_below,_by_their_numbers_in_this_cell,_xyz_in_Å": "the vacant site: 0.00 0.00 0.00; Zn 62: 0.16 1.73 0.19; In 7: 1.72 -0.46 -0.25; Zn 27: -1.03 -0.42 -1.76; Zn 54: -0.57 -0.63 2.04; O 77: -0.14 -2.54 1.73; O 131: 1.77 -2.40 -0.92; O 128: -0.78 2.49 1.74; Zn 12: -3.17 -0.02 0.37; O 118: 0.23 2.88 -1.40; O 114: 2.04 2.50 0.62; O 137: -2.52 -0.50 2.11; O 91: -2.98 -0.16 -1.50; O 80: 2.91 -0.65 1.56; O 86: -0.50 -1.98 -2.70; O 111: -1.05 0.89 -3.21; O 88: 0.46 -0.06 3.51; Zn 29: 1.40 -3.26 0.77; O 82: 3.54 0.39 -0.90; Zn 65: 0.52 2.00 -3.09; Zn 35: -1.82 -3.22 1.09; O 141: -3.21 -2.37 0.09", "about_this_form": ["The film doesn't go back once this defect is undone, so its changes include a lasting rearrangement."], "nuclei": [{"nucleus": "¹⁷O of atom 137", "is": "the most changed O within 4 Å", "neighbours_(and_how_many_O_each_metal_has)": "Zn at 1.92 Å (4 O), Zn at 1.95 Å (3 O), Zn at 2.04 Å (4 O), Zn at 2.08 Å (4 O)", "from_the_defect_Å": 3.32, "in_the_perfect_film": "Zn at 1.99 Å (5 O), Zn at 2.00 Å (4 O), Zn at 2.01 Å (4 O), Zn at 2.03 Å (4 O)", "moved_from_there_Å": 0.08, "in_the_perfect_film_in_r²SCAN": {"C_Q_MHz": 2.4, "η": 0.73}, "C_Q_MHz": {"r²SCAN": 3.66, "LAK": 3.51, "HSE06": 3.76}, "η": {"r²SCAN": 0.1, "LAK": 0.12, "HSE06": 0.09}}, {"nucleus": "¹¹⁵In of atom 7", "is": "a metal with a share of the trapped electrons", "neighbours": "O at 2.05, 2.11 and 2.18 Å; nearest metal Zn at 2.73 Å", "from_the_defect_Å": 1.8, "in_the_perfect_film": "O at 2.02, 2.11, 2.17, 2.24 and 2.25 Å; nearest metal Zn at 3.02 Å", "moved_from_there_Å": 0.39, "s_electrons_gained_in_r²SCAN": 0.11, "in_the_perfect_film_in_r²SCAN": {"C_Q_MHz": -183, "η": 0.35}, "C_Q_MHz": {"r²SCAN": 269, "LAK": 273, "HSE06": 288}, "η": {"r²SCAN": 0.44, "LAK": 0.5, "HSE06": 0.45}}], "other_atoms_within_4_Å": {"columns": "the atom (and its neighbours), its distance from the defect in Å, C_Q in MHz in the perfect film in r²SCAN, the same here in r²SCAN, LAK and HSE06, and η here in r²SCAN", "rows": ["Zn 62 (3 O, was 4 O) 1.75 23.3 -15.5 -15.4 -15.9 0.56", "Zn 27 (3 O, was 4 O) 2.08 14.7 20.9 20.7 21.3 0.95", "Zn 54 (3 O, was 4 O) 2.21 10.6 34.2 34.7 34.7 0.44", "O 77 (Zn4) 3.08 -2.62 -2.32 -2.24 -2.37 0.53", "O 131 (InZn3, was InZn2) 3.12 4.26 4.07 3.76 4.29 0.53", "O 128 (InZn3) 3.14 3.76 3.40 3.28 3.50 0.13", "Zn 12 (4 O, was 5 O) 3.19 -21.4 47.0 48.1 47.4 0.63", "O 118 (Zn4) 3.21 1.47 1.47 1.38 1.53 0.31", "O 114 (InZn3) 3.29 -2.32 -1.93 -1.81 -2.14 0.27", "O 91 (Zn4) 3.34 2.87 3.22 3.09 3.29 0.99", "O 80 (In3Zn) 3.37 -1.17 -1.84 -1.64 -1.97 0.52", "O 86 (Zn4) 3.39 -0.88 0.98 0.99 0.95 0.21", "O 111 (Zn4) 3.49 3.00 3.06 2.89 3.18 0.60", "O 88 (In3Zn) 3.55 1.79 1.97 1.98 1.96 0.76", "Zn 29 (4 O) 3.63 21.9 20.6 21.3 21.0 0.11", "O 82 (In2Zn2) 3.67 3.21 3.63 3.39 3.81 0.72", "Zn 65 (4 O) 3.72 9.9 20.8 21.1 21.1 0.37", "Zn 35 (3 O) 3.85 53.2 53.7 54.7 54.3 0.03", "O 141 (Zn4) 3.99 2.78 2.45 2.49 2.45 0.46"]}, "run_times": ["r²SCAN ground state, with core levels and field gradients, in VASP, 2 runs (149 to 150 atoms): 383 to 406 s each on 16 vCPUs (AMD EPYC).", "LAK ground state, with core levels and field gradients, in VASP (149 atoms): 489 s on 16 vCPUs (AMD EPYC).", "HSE06 ground state, with core levels and field gradients, in VASP (149 atoms): 2,150 s on 16 vCPUs (AMD EPYC)."]}